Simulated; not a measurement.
{"formula": "Ca3Rh4Ga4", "space_group": "I-43m", "property": "orbital make-up of the electronic states", "method": {"name": "r²SCAN, with Löwdin's projections of the states", "program": "our DFT code", "known_error": "In our tests on 61 crystals, our DFT code and VASP agreed within 0.05 eV on a centre and 1 point on a share nine times in ten, but another choice of orbitals often changes a share by 10 to 60% of itself, and typically moves a centre by 0.1 eV, or by 0.3 for an early metal's d and 0.7 for a metal's p."}, "notes": ["Our DFT code projects the states on free atoms' orbitals, made orthogonal by Löwdin's method, and our own script averages over energy, so counts and shares are approximate.", "A shell's centre is the mean energy of the middle 80% of its filled states, over all its element's atoms, and its marks are the means around their 10% and 90% points. Its count includes its share of the bonds, so a formally empty shell has one too.", "Energies are from the Fermi level, and states are counted down to −12 eV, or −17 for Ga 4s and Ga 4p. A shell may have gaps between its marks, so its centre is a mean and needn't be a level. Weight in a distant band can pull a mark far out, and the centre too.", "Densities of states are of both spins, and are converged to about 5%, except beside narrow peaks and in dips. Those at the Fermi level are averaged over about 0.1 eV, so beside a steep edge they take in its tail.", "The rest of the states lies in shells that aren't named, such as most elements' outer s, or in no orbital, as between the atoms. Most metals' empty p shells aren't projected on, so their neighbours' counts and shares take in part of that weight.", "The empty d shell of Ca is projected on for the shares, and not for the counts.", "The d shell of Ca is wide enough to take in part of the neighbours' states, so its weight at the Fermi level can be too high."], "structure": {"cell": {"a": 7.592}, "sites": [["Ca", "6b", 0, 0.5, 0.5], ["Rh", "8c", 0.131, 0.131, 0.131], ["Ga", "8c", 0.3116, 0.3116, 0.3116]], "relaxed_in": "r²SCAN", "starting_structure": "a calculated one, made by putting other elements into a structure from the Materials Project or the Crystallography Open Database and relaxing it with the learned potential PET-OMat"}, "values": {"filled_shells": {"Rh 4d": {"electrons_per_atom": 8.5, "centre_eV": -2.47, "lower_mark_eV": -4.4, "upper_mark_eV": -1.1}, "Ga 4s": {"electrons_per_atom": 1.3, "centre_eV": -6.54, "lower_mark_eV": -7.8, "upper_mark_eV": -2.4}, "Ga 4p": {"electrons_per_atom": 2.4, "centre_eV": -2.49, "lower_mark_eV": -4.5, "upper_mark_eV": -0.4}}, "states_at_the_fermi_level_per_eV_per_atom": 0.3, "mean_states_per_eV_per_atom_in_ranges_from_the_fermi_level": {"−1.5 to 0 eV": 0.65, "−0.3 to 0 eV": 0.43, "0 to 0.3 eV": 0.49, "0 to 1.5 eV": 0.39}, "shares_at_the_fermi_level_percent": {"Ga 4p": 38, "Rh 4d": 35, "Ca 3d": 15, "Ga 4s": 3, "the rest": 9}, "states_at_the_fermi_level_per_eV_per_atom_of_its_element": {"Ca 3d": 0.17, "Rh 4d": 0.29, "Ga 4s": 0.029, "Ga 4p": 0.31}}, "ground_state": {"method": "r²SCAN", "program": "our DFT code", "energy_above_hull_meV_per_atom": 31, "magnetic_order": "none"}, "notes_on_the_results": {"notes": ["Within 1.5 eV of the Fermi level the density of states, per eV and atom and averaged over about 0.1 eV, is highest (1.22) at −1.10 eV. It stays above half of that from −2.03 to −0.98 eV, which reaches beyond those 1.5 eV. Within 1.5 eV of the Fermi level it is lowest (0.17) at −0.85 eV."]}, "run_times": {"this_property": ["Our DFT code, r²SCAN single point with density of states, 2 runs (11 atoms, 7×7×7 k-mesh, 12×12×12 k-mesh for the density of states): 19 s each on 16 vCPUs (AMD EPYC).", "Of these, the runs added for the analysis of the shells (methods run: r²SCAN) used 5.1 vCPU-minutes.", "Of these, the runs added for the analysis of the Fermi level (methods run: r²SCAN) used 5.1 vCPU-minutes.", "A calculation may also rest on runs that weren't added for it."]}}